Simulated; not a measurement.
{"formula": "CsPrHgSe3", "space_group": "Cmcm", "property": "refractive index and optical absorption", "method": {"name": "r²SCAN+rVV10 by independent particles, moved to HSE06's gap, without excitons, local fields, phonons or spin–orbit coupling", "program": "our DFT code"}, "notes": ["If p, d or f levels of Hg form a band edge, spin–orbit coupling mixes them, which can shrink the spread between polarisations. The 4f electrons of Pr are held in the core, so every transition from or to them is missing, and the real crystal can absorb light below these onsets.", "The onsets share the error of HSE06's gap. In our tests on six semiconductors with 4f electrons in the core, HSE06's gap was narrower than the measured one, mostly an edge of absorption, by 0.35 eV on average and by up to 0.6.", "The remaining notes are on the crystal's structure and ground state.", "Pr is calculated as trivalent, with its 4f electrons held in the core, so their moment and levels are left out. Its PAW file is pslibrary's, regenerated with an added f projector that was set by agreement with VASP.", "The gap in r²SCAN+rVV10 is typically 20 to 30% too narrow, by our tests.", "With spin–orbit coupling a gap in r²SCAN+rVV10 is usually too narrow, so it needn't be nearer the real one than the gap without.", "The ground state's values with spin–orbit coupling are our DFT code's without it, plus the changes that VASP finds in r²SCAN, since our DFT code can't add it with our PAW files that hold 4f electrons in the core."], "caution": "Some of these results are doubtful; see the notes after them.", "values": {"refractive_index_at_long_wavelengths": 2.44, "electronic_permittivity": 5.95, "refractive_index_at_589_nm": 2.68, "refractive_index_at_589_nm_by_polarisation": {"along a": 2.71, "along b": 2.54, "along c": 2.78}, "birefringence_at_long_wavelengths": 0.176, "birefringence_at_589_nm": 0.241, "abbe_number": null, "onset_of_direct_absorption_at_1_per_μm_eV": 2.36, "onset_above_band_gap_eV": 0.1, "onset_of_direct_absorption_at_10_per_μm_eV": 3.15, "direct_absorption_at_589_nm_per_μm": 0, "efficiency_of_an_ideal_solar_cell_0.5_μm_thick_by_direct_absorption_percent": 15.2}, "structure": {"cell": {"a": 4.367, "b": 15.758, "c": 11.336}, "sites": [["Cs", "4c", 0, 0.2569, 0.25], ["Pr", "4a", 0, 0, 0], ["Hg", "4c", 0, 0.5458, 0.25], ["Se", "4c", 0, 0.9376, 0.25], ["Se", "8f", 0, 0.3733, 0.549]], "relaxed_in": "r²SCAN+rVV10", "starting_structure": "a measured one from the Crystallography Open Database"}, "ground_state": {"method": "r²SCAN+rVV10", "program": "our DFT code", "energy_above_hull_meV_per_atom": 0, "magnetic_order_without_4f_moments": "none"}, "notes_on_the_results": {"notes": ["Every transition is moved up by 0.53 eV, which makes the least direct gap 2.26 eV, as in HSE06. That is also its band gap.", "The transition across r²SCAN+rVV10's least direct gap, at Γ, is allowed: its Kane energy 2|p|²/m is 1.63 eV, as a mean over polarisations (4.9 along a, 0.00 along b and 0.00 along c). Another strong transition lies only 0.12 eV higher, and isn't counted.", "Some polarisation reaches 1 per μm at 2.28 eV, and at 2.39 eV all of them do, a spread of 0.12 eV. By axis, it is first reached at 2.28 eV along a, 2.38 eV along b and 2.39 eV along c.", "Up to 9 eV, the mean ε₂, smoothed, has peaks of 9.7 at 4.1 eV and 7.2 at 6.2 eV.", "The mean index rises by 0.2401 from 656 to 486 nm, for an Abbe number of 7.0, which doesn't count, since the crystal absorbs at or near those wavelengths.", "Sunlight (AM1.5G) offers 9.7 mA/cm² above the band gap of 2.26 eV, of which a film 500 nm thick on a mirror, with no reflection at its front, absorbs 8.5. With only the radiative loss of a perfect absorber with that gap, a film's efficiency would be 15.2%.", "Spin–orbit coupling, which is left out, narrows the least direct gap by an estimated 0.11 eV, and may move the onsets by as much.", "The remaining notes are on the crystal's structure and ground state.", "The ground state's band edges weren't searched for again with spin–orbit coupling, so its gap with that may be too wide."], "on_the_method": {"known_error": "We have no test with 4f electrons held in the core, and in our tests on 54 other crystals with direct gaps over 1.2 eV, it missed the refractive index measured below the gap by 3% on average."}}, "run_times": {"this_property": ["Our DFT code, HSE06 single point with band energies (12 atoms, 24 k-points, bands at 2 k-points): 2.1 min on 16 vCPUs (AMD EPYC).", "Our DFT code, r²SCAN+rVV10 single point with independent-particle optics, 2 runs (12 atoms, 81 k-points): 47 s (1 k-point for the optics, 34 empty bands) and 12 min (78 empty bands) on 4 vCPUs (AMD EPYC).", "Together these used 83 vCPU-minutes."]}}